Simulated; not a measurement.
{"formula": "HfZrNiSi2", "space_group": "C2/m", "property": "orbital make-up of the electronic states", "method": {"name": "r²SCAN, with Löwdin's projections of the states", "program": "our DFT code", "known_error": "In our tests on 61 crystals, our DFT code and VASP agreed within 0.05 eV on a centre and 1 point on a share nine times in ten, but another choice of orbitals often changes a share by 10 to 60% of itself, and typically moves a centre by 0.1 eV, or by 0.3 for an early metal's d and 0.7 for a metal's p."}, "notes": ["Our DFT code projects the states on free atoms' orbitals, made orthogonal by Löwdin's method, and our own script averages over energy, so counts and shares are approximate.", "A shell's centre is the mean energy of the middle 80% of its filled states, over all its element's atoms, and its marks are the means around their 10% and 90% points. Its count includes its share of the bonds, so a formally empty shell has one too.", "Energies are from the Fermi level, and states are counted down to −12 eV, or −17 for Hf 5d, Zr 4d and Si 3p. A shell may have gaps between its marks, so its centre is a mean and needn't be a level. Weight in a distant band can pull a mark far out, and the centre too.", "Densities of states are of both spins, and are converged to about 5%, except beside narrow peaks and in dips. Those at the Fermi level are averaged over about 0.1 eV, so beside a steep edge they take in its tail.", "The rest of the states lies in shells that aren't named, such as most elements' outer s, or in no orbital, as between the atoms. Most metals' empty p shells aren't projected on, so their neighbours' counts and shares take in part of that weight.", "These states are calculated without spin–orbit coupling, which would split Hf 5d."], "structure": {"cell": {"a": 9.775, "b": 3.865, "c": 9.424, "beta": 117.89}, "sites": [["Hf", "4i", 0.0015, 0, 0.1746], ["Zr", "4i", 0.1901, 0, 0.6029], ["Ni", "4i", 0.2797, 0, 0.1416], ["Si", "4i", 0.3564, 0, 0.9348], ["Si", "4i", 0.4838, 0, 0.6201]], "relaxed_in": "r²SCAN", "starting_structure": "a calculated one from the Open Quantum Materials Database"}, "values": {"filled_shells": {"Hf 5d": {"electrons_per_atom": 3.2, "centre_eV": -2.87, "lower_mark_eV": -7.4, "upper_mark_eV": -0.5}, "Zr 4d": {"electrons_per_atom": 3.2, "centre_eV": -2.13, "lower_mark_eV": -6.0, "upper_mark_eV": -0.5}, "Ni 3d": {"electrons_per_atom": 8.9, "centre_eV": -2.58, "lower_mark_eV": -4.1, "upper_mark_eV": -1.1}, "Si 3p": {"electrons_per_atom": 3.0, "centre_eV": -3.71, "lower_mark_eV": -6.9, "upper_mark_eV": -1.4}}, "states_at_the_fermi_level_per_eV_per_atom": 0.6, "mean_states_per_eV_per_atom_in_ranges_from_the_fermi_level": {"−1.5 to 0 eV": 0.61, "−0.3 to 0 eV": 0.43, "0 to 0.3 eV": 0.55, "0 to 1.5 eV": 0.4}, "shares_at_the_fermi_level_percent": {"Hf 5d": 32, "Zr 4d": 31, "Ni 3d": 18, "Si 3p": 11, "the rest": 7}, "states_at_the_fermi_level_per_eV_per_atom_of_its_element": {"Hf 5d": 0.97, "Zr 4d": 0.93, "Ni 3d": 0.54, "Si 3p": 0.16}}, "ground_state": {"method": "r²SCAN", "program": "our DFT code", "energy_above_hull_meV_per_atom": 6, "magnetic_order": "none"}, "notes_on_the_results": {"notes": ["Within 1.5 eV of the Fermi level the density of states, per eV and atom and averaged over about 0.1 eV, is highest (0.94) at −0.80 eV. It stays above half of that from −1.43 to −0.43 eV. Within 1.5 eV of the Fermi level it is lowest (0.19) at +0.95 eV."]}, "run_times": {"this_property": ["Our DFT code, r²SCAN single point with density of states (10 atoms, 10×10×10 k-mesh, 19×19×19 k-mesh for the density of states): 93 s on 16 vCPUs (AMD EPYC)."]}}